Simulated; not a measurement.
{"series": "The residual resistivity of Cu (fcc) with Rh on sites of Cu", "what_changes": "their number", "about": "These values are gathered from the members' own records, and the series may have further members that aren't given here. A pair of members is compared in the methods that have both. The methods disagree on it if two put it in opposite orders, each by more than any stated margin, and it's otherwise too close to tell if one is within that margin. Signs are counted likewise. A percentage is null where the mean size is within the margin. Agreement between methods doesn't show that they're right.", "quantities": [{"quantity": "the residual resistivity, in µΩ·cm", "methods_and_checks": ["The Kubo–Greenwood formula on plane-wave DFT in VASP, with our own extrapolation from an added scattering rate η to none, in three random supercells of about 200 sites, with their atoms at rest after relaxations by a learned potential and then PBEsol. The cells' scatter leaves a value unsure by several per cent or more, in all the methods alike, so close members' order is unsure. We didn't calculate whether a crystal would hold so much disorder. We compared about 680 of our results with about 3 defects for each 100 sites, in PBEsol, with the dilute limit by another method and program, which they needn't match exactly. In hosts with ample carriers, about 530 defects with no spin gave a median of 0.99 times that limit, with four fifths between 0.78 and 1.22 times, and all between 0.3 and 2.5. Another 70 weak scatterers, whose limit is under 5 µΩ·cm, gave 0.8 to 2.3 times, and 34 that were run with spin 0.2 to 1.9. In semimetals and other hosts with few carriers, 46 gave 0.1 to 3.3 times. That leaves out the cases that we call unresolved and ten whose guests lay in another place, and no larger amount was compared. The functionals share these errors, so their spread is no bound on them. This method narrowly passed its lab check on crystals. r²SCAN (or PBEsol, for three with moments) was off by a factor of 1.32 on average, where our limit for passing is 1.35, against the measured residual resistivities of 21 crystals with 2 to 26% of vacancies or solutes. It gave 0.6 to 1.3 times the measured value, but 3.5 times for one nitride whose perfect crystal is unstable. It put in the right order all ten pairs that differ only in amount, and whose measured values differ by over 20%. None had interstitials or exchanged atoms, and none was of NiAl, TiN, Ru, Mo, Rh or Ir."], "members": [{"member": "2.9 for each 100 of all its sites", "r²SCAN": 9.4, "PBEsol": 9.6, "LDA": 9.7}, {"member": "12.0 for each 100 of all its sites", "r²SCAN": 41.5, "PBEsol": 42.5, "LDA": 42.7}], "agreement": {"margin": 2.0, "all methods": {"on_each_member's_sign": {"agree": 2, "disagree": 0}, "on_each_pair's_order": {"agree": 1, "disagree": 0}}, "PBEsol against r²SCAN": {"on_each_member's_sign": {"agree": 2, "disagree": 0}, "on_each_pair's_order": {"agree": 1, "disagree": 0}, "mean_difference": 0.6, "mean_absolute_difference_as_percent_of_the_mean_size": 2.4, "mean_absolute_difference_in_changes_between_members_as_percent_of_their_mean_size": 2.5}, "LDA against r²SCAN": {"on_each_member's_sign": {"agree": 2, "disagree": 0}, "on_each_pair's_order": {"agree": 1, "disagree": 0}, "mean_difference": 0.75, "mean_absolute_difference_as_percent_of_the_mean_size": 2.9, "mean_absolute_difference_in_changes_between_members_as_percent_of_their_mean_size": 2.8}}}]}